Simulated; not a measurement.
{"formula": "CdSb", "space_group": "Pbca", "property": "the elastic constants, and the bulk, shear and Young's moduli, in a hybrid", "method": {"name": "small strains in a hybrid, starting from the crystal as relaxed in r²SCAN0", "program": "dft", "run_in": "r²SCAN0", "as_run": ["The DFT code strained the relaxed crystal in r²SCAN0. Its stresses are corrected for a coarse k-mesh by runs of r²SCAN."], "in_general": "The crystal is strained slightly along each independent direction, in the hybrid that relaxed it and its own magnetic order. Each cell's atoms are relaxed on a coarse k-mesh, and r²SCAN's change of stress on a fine one corrects for that, except in a magnetic or correlated insulator, or where a strain nearly closes r²SCAN's gap. The moduli are Hill's means at 0 K. The DFT code relaxes the crystal and each strained cell's atoms, and gives the stresses. Our own scripts combine them and fit the constants."}, "notes": ["The DFT code strained the relaxed crystal in r²SCAN0. Its stresses are corrected for a coarse k-mesh by runs of r²SCAN."], "structure": {"cell": {"a": 6.487, "b": 8.294, "c": 8.604}, "sites": [["Cd", "8c", 0.0446, 0.1205, 0.1336], ["Sb", "8c", 0.1386, 0.573, 0.8975]], "relaxed_in": "r²SCAN0", "starting_structure": "a measured one from the Crystallography Open Database"}, "values": {"bulk_modulus_in_GPa": 50, "shear_modulus_in_GPa": 25, "Young's_modulus_in_GPa": 65}, "notes_on_the_results": {"notes": ["Elastic constants in GPa (atoms relaxed under strains of about 1%, x along a and y in the plane of a and b): C₁₁ = 79.2, C₁₂ = 36.4, C₁₃ = 30.2, C₂₂ = 92.5, C₂₃ = 33.4, C₃₃ = 81.7, C₄₄ = 18.1, C₅₅ = 32.5, C₆₆ = 27.8.", "A polycrystal, by Hill's mean: bulk modulus 50.2 GPa, shear modulus 25.4 GPa, Young's modulus 65.2 GPa, Poisson's ratio 0.28.", "Held at the hybrid's lattice and not its own, and with its atoms relaxed, r²SCAN gives a bulk modulus of 50.0 GPa and a shear modulus of 22.1 GPa."]}, "run_times": {"this_calculation": ["r²SCAN relaxation in a fixed cell for the elastic constants, 7 runs (16 atoms, 120 k-points): from 66 s to 2.2 min (both of those: 5 steps) on 16 vCPUs, summing to 11 min.", "r²SCAN0 relaxation in a fixed cell for the elastic constants, 6 runs (16 atoms, 8 k-points, 7 steps): 5.5 to 14 min each on 16 vCPUs, summing to 55 min.", "r²SCAN single point for the elastic constants, 6 runs (16 atoms, 8 k-points): 6 to 7 s each on 4 vCPUs (AMD EPYC), summing to 38 s.", "r²SCAN single point for the elastic constants, 6 runs (16 atoms, 120 k-points): 10 to 19 s each on 16 vCPUs, summing to 77 s.", "Together these used 18 vCPU-hours."]}}